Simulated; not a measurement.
{"formula": "K3La2YS6", "space_group": "C2/m", "property": "effective masses", "method": {"name": "r²SCAN+rVV10 without spin–orbit coupling or phonons, as the bare bands' conductivity masses, averaged over each edge's carriers at 300 K", "program": "The DFT code and BoltzTraP2 26.3.1", "known_error": "In our tests against HSE06 with spin–orbit coupling, r²SCAN's mean masses were 8% off for the electrons of 12 semiconductors and 13% off for the holes of nine, which were mostly too light."}, "notes": ["A carrier's mass is the harmonic mean over directions.", "The distance to the next band is the least at one k-point, among the states within 0.1 eV of the edge.", "Coordinates of k are in the reciprocal axes of the conventional cell.", "The remaining notes are on the crystal's structure and ground state.", "The gap in r²SCAN+rVV10 is typically 20 to 30% too narrow, by our tests."], "structure": {"cell": {"a": 7.259, "b": 12.575, "c": 7.657, "beta": 108.45}, "sites": [["K", "2a", 0, 0, 0], ["K", "4g", 0, 0.3326, 0], ["La", "4h", 0, 0.1665, 0.5], ["Y", "2d", 0, 0.5, 0.5], ["S", "4i", 0.2487, 0, 0.709], ["S", "8j", 0.2303, 0.3394, 0.7093]], "relaxed_in": "r²SCAN+rVV10", "starting_structure": "a calculated one from the Alexandria database"}, "values": {"electron_mass_mₑ": 0.67, "electron_masses_by_direction_mₑ": {"along b": 0.64, "at 8° from the normal to the bc plane": 0.65, "at 8° from c": 0.72}, "electron_density_of_states_mass_mₑ": 1.5, "effective_density_of_conduction_states_at_300_K_per_cm3": 4.6e+19, "conduction_bottom_at": "zone-boundary point k = (0, 1, 0)", "distance_to_the_next_conduction_band_eV": 0.27, "hole_mass_mₑ": 1.4, "hole_masses_by_direction_mₑ": {"along a": 1.1, "along b": 1.1, "normal to the ab plane": 3.9}, "hole_density_of_states_mass_mₑ": 2.3, "effective_density_of_valence_states_at_300_K_per_cm3": 8.6e+19, "valence_top_at": "Γ", "distance_to_the_next_valence_band_eV": 0.0}, "ground_state": {"method": "r²SCAN+rVV10", "program": "dft", "energy_above_hull_meV_per_atom": 7, "magnetic_order": "none"}, "notes_on_the_results": {"notes": ["Two bands meet at the valence top, to within 5 meV."]}, "run_times": {"this_property": ["r²SCAN+rVV10 single point with band energies, 6 runs (12 atoms, 30 k-points): from 7 s (bands at 55 k-points) to 20 s (bands at 320 k-points) on 16 vCPUs, summing to 78 s.", "BoltzTraP2, band interpolation and Boltzmann transport (12 atoms, 9 bands, 649 irreducible k-points): 26 s on 4 vCPUs (AMD EPYC).", "Together these used 23 vCPU-minutes."]}}